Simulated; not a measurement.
{"material": "amorphous Si₆₉La₂₁Al₁₀ oxynitride with 50% N", "nominal_atomic_percent": {"Al": 4.04, "La": 8.48, "N": 29.81, "O": 29.81, "Si": 27.87}, "how_its_cells_were_made": "The learned potential PET-MAD-S 1.6 cooled 6 melts of about 101 atoms (starting temperature 3700 to 4200 K) at 82 to 93 K/ps, with its pressure corrected to DFT's, to 45% of their starting temperature, and then to 300 K in a few ps. VASP, in r²SCAN+rVV10 without spin, then relaxed each glass's atoms and volume at 0 K. Springs kept the hot anions from pairing. So fast a quench leaves more disorder than a real glass has, and the composition may really crystallise or unmix.", "cell": "Number 1 of 6. One cell's values scatter about the glass's.", "atoms_in_the_cell": {"Al": 4, "La": 9, "N": 31, "O": 31, "Si": 29}, "structure": {"method": "A learned potential's quench, last relaxed in r²SCAN+rVV10 by our DFT code.", "cubic_cell_side_angstrom": 11.271, "positions_angstrom": {"Al": [[9.81, 8.14, 1.11], [3.35, 0.28, 5.46], [6.53, 9.62, 8.7], [9.83, 3.35, 9.46]], "La": [[6.2, 0.57, 0.12], [3.99, 3.13, 10.6], [2.83, 3.08, 6.92], [9.54, 6.63, 9.49], [9.76, 10.62, 10.09], [1.47, 5.69, 4.19], [10.02, 3.89, 6.19], [0.63, 9.68, 3.19], [10.38, 2.11, 1.6]], "N": [[9.92, 9.78, 1.88], [10.38, 4.4, 1.77], [10.86, 4.64, 8.4], [5.39, 8.01, 0.13], [9.01, 10.94, 7.77], [8.66, 4.44, 10.27], [10.81, 6.85, 2.03], [6.01, 5.52, 10.02], [4.53, 11.02, 6.85], [9.53, 8.21, 7.34], [2.97, 5.53, 6.03], [7.05, 10.03, 1.42], [1.87, 3.32, 9.31], [11.22, 0.89, 3.94], [5.65, 5.81, 4.64], [8.07, 7.43, 0.88], [8.12, 5.69, 3.17], [7.71, 4.16, 5.64], [3.02, 1.65, 4.23], [6.36, 0.14, 9.09], [0.83, 5.78, 10.75], [6.7, 4.05, 8.23], [3.11, 8.3, 6.9], [3.58, 6.42, 2.92], [2.34, 6.06, 8.77], [4.76, 9.03, 8.99], [4.92, 6.14, 7.4], [10.82, 2.22, 10.58], [4.98, 3.55, 6.12], [3.65, 5.68, 0.12], [3.91, 1.31, 1.35]], "O": [[3.94, 10.37, 11.22], [1.53, 2.47, 2.52], [9.12, 2.4, 8.07], [1.59, 7.91, 4.59], [10.39, 5.38, 4.41], [7.54, 9.18, 10.14], [8.67, 0.63, 0.69], [7.55, 6.63, 8.08], [6.07, 5.59, 1.32], [6.32, 2.88, 10.78], [2.63, 10.13, 4.81], [7.92, 6.94, 5.52], [3.81, 3.74, 2.13], [0.55, 0.81, 8.71], [8.64, 0.42, 3.29], [2.19, 1.13, 10.72], [6.22, 7.6, 2.86], [10.31, 8.48, 10.69], [2.47, 10.35, 8.47], [1.94, 0.81, 6.52], [0.24, 10.04, 7.14], [9.14, 1.45, 5.71], [1.73, 10.73, 1.49], [6.9, 8.95, 7.13], [0.94, 3.21, 5.13], [4.37, 8.28, 4.55], [1.68, 5.09, 1.82], [6.83, 1.66, 6.94], [9.81, 10.18, 5.21], [4.41, 2.0, 8.46], [2.72, 8.09, 10.66]], "Si": [[1.02, 1.92, 9.86], [7.09, 4.08, 9.95], [2.4, 6.52, 10.44], [2.87, 0.17, 0.64], [6.2, 5.7, 8.35], [3.22, 2.24, 2.58], [4.17, 8.89, 10.55], [3.79, 9.66, 7.76], [9.9, 9.78, 6.86], [9.71, 0.42, 4.55], [8.5, 1.15, 7.25], [2.93, 8.58, 5.22], [8.53, 10.71, 1.9], [7.19, 6.56, 2.06], [5.42, 0.83, 7.91], [7.01, 8.69, 0.39], [4.69, 5.2, 5.9], [5.32, 6.29, 0.05], [1.26, 1.96, 4.12], [0.24, 5.51, 1.12], [4.93, 7.04, 3.68], [7.36, 5.59, 4.77], [3.32, 5.29, 1.79], [1.31, 11.11, 7.66], [7.96, 7.77, 6.91], [3.26, 6.62, 7.38], [1.06, 4.84, 9.19], [9.81, 5.58, 2.89], [6.57, 3.39, 6.66]]}}, "density": {"method": "The volume that VASP's r²SCAN+rVV10 gave after the learned potential's quench.", "known_error": "It was 4% from the measured density (root mean square) in 45 oxide glasses and dense films.", "g_per_cm3": 3.6}, "thermal_conductivity": {"method": "Calculated by the harmonic theory of Allen and Feldman, in r²SCAN+rVV10 without spin, by our plane-wave PAW DFT code. That relaxed the cell's atoms again at its volume, to 0.003 eV/Å, and found its force constants by perturbation theory, at 500 eV and Γ. They were interpolated to 4×4×4 wavevectors, with the long-ranged forces of the Born charges. A mode's diffusivity sums its couplings to the others by the heat flux, and we gave that sum's delta function a Gaussian's standard deviation of 1.5 meV, which is four spacings of the lower half of the modes. The modes have Bose–Einstein statistics, and the structure is frozen at every temperature. Anharmonicity, the long free paths of sound waves, any electrons' heat and a film's interfaces are left out.", "known_error": "It usually reads low, and it failed its check on films. For about 55 bulk oxide glasses at room temperature, it gave a median 0.8 of the measured value, and 0.65 to 1.1 for eight in ten. About a quarter of those were measured as diffusivities, which we multiplied by our own heat capacities. For 19 oxide and nitride films the median was 0.8 too, but that range was 0.5 to 1.6, and it predicted the changes between one laboratory's films no better than assuming none. In–Zn and In–Ga–Zn oxides read 0.45 to 0.75, and no oxide of Hf or Zr could be checked. Other temperatures are nearly unchecked, and the cold values can be much lower still, as Si₃N₄'s was at 100 K.", "at_300_k_w_per_m_k": 0.796, "along_x_y_and_z_at_300_k_w_per_m_k": [0.811, 0.783, 0.793], "by_temperature_w_per_m_k": {"100 K": 0.337, "150 K": 0.504, "200 K": 0.631, "250 K": 0.725, "300 K": 0.796, "400 K": 0.891, "500 K": 0.949, "600 K": 0.986}}, "dielectric_response": {"method": "Perturbation theory in r²SCAN+rVV10 by our DFT code, on a shifted 2×2×2 mesh, with the ions' part from the harmonic modes at Γ. One soft mode can dominate that part in a cell.", "known_error": "These weren't themselves checked against measurements. In 356 oxide cells both constants were a median 2% above those of a method in VASP, whose static constant erred by about 25% against measured oxides. That one was 1.6 to 1.8 times too high for five of nine films with much La or Zr, and only 0.4 to 0.6 of the four highest measured constants, those of Nb₂O₅, SrTa₂O₆, LaLuO₃ and a bismuth borate.", "electronic_dielectric_constant": 3.48, "static_dielectric_constant": 9.51, "mean_born_charges_e": {"Al": 2.55, "La": 3.93, "N": -2.38, "O": -2.04, "Si": 3.16}}, "run_times": ["r²SCAN+rVV10 relaxation, perturbation theory with a field and Allen–Feldman sums in our DFT code (104 atoms): 499 s on 16 vCPUs (AMD EPYC)."]}